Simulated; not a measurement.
{"formula": "Sr2MgCu4Zn3", "space_group": "P-4m2", "property": "relaxed structure and formation energy", "method": {"name": "r²SCAN", "program": "dft", "known_error": "On alloys and other crystals with few anions or none in our tests, it missed measured formation enthalpies by 0.05 eV per atom and volumes by 1.5% on average. Its competing phases and elements may have used any of our builds. Put on one zero, their energies agreed within 0.13 meV per atom in nine of ten, but about one magnetic run in fifty ended in another state."}, "notes": ["A learned potential took the relaxation's first steps, and DFT finished it. No distortion of lower symmetry was looked for, except any that an order of spins or orbitals brings, so the crystal may be unstable against one.", "The hull is built from a list of measured and predicted phases of these elements, in the same method. Most of those were relaxed by a learned potential and then loosely by DFT, which in a few left the potential's cell as it was.", "In our tests the cohesive energies of 22 transition metals missed by 0.4 eV per atom on average, and a compound carries its elements' errors in proportion.", "The states at the Fermi level are averaged over about 0.1 eV.", "A label such as Cu1 counts that element's sites, in the structure's order.", "The formation energy is relative to fcc Sr (ferromagnetic in r²SCAN, unlike the real metal; the moments lower that metal by about 8 meV per Sr atom), hcp Mg, fcc Cu and hcp Zn.", "Our list of phases has no other structure of this formula, so none was compared."], "structure": {"cell": {"a": 4.331, "c": 10.374}, "sites": [["Sr", "2g", 0, 0.5, 0.2661], ["Mg", "1a", 0, 0, 0], ["Cu", "1c", 0.5, 0.5, 0.5], ["Cu", "1d", 0, 0, 0.5], ["Cu", "2g", 0, 0.5, 0.856], ["Zn", "1b", 0.5, 0.5, 0], ["Zn", "2g", 0, 0.5, 0.6138]], "relaxed_in": "r²SCAN", "before_relaxation": {"source": "a calculated one from the Alexandria database", "space_group": "P-4m2", "cell": {"a": 4.401, "c": 10.379}, "sites": [["Sr", "2g", 0, 0.5, 0.2646], ["Mg", "1a", 0, 0, 0], ["Cu", "1c", 0.5, 0.5, 0.5], ["Cu", "1d", 0, 0, 0.5], ["Cu", "2g", 0, 0.5, 0.8587], ["Zn", "1b", 0.5, 0.5, 0], ["Zn", "2g", 0, 0.5, 0.6162]]}}, "values": {"formation_energy_eV_per_atom": -0.102, "energy_above_hull_meV_per_atom": 77, "cohesive_energy_eV_per_atom": 2.63, "band_gap_eV": 0.0, "states_at_fermi_level_per_eV_per_atom": 0.45, "unenhanced_sommerfeld_coefficient_mJ_per_K2_per_mol_of_atoms": 1.06, "density_g_per_cm3": 5.54, "volume_Å3_per_atom": 19.46, "magnetic_order": "none", "dimensions_of_bonding": 3, "is_polar": false, "nearest_neighbours_Å": {"Cu–Zn": 2.47, "Mg–Cu": 2.63, "Sr–Cu": 3.25}, "neighbours": {"Sr": "8 Cu (4 at 3.25 and 4 at 3.31 Å), 7 Zn (4 at 3.31, 2 at 3.51 and 1 at 3.61 Å) and 2 Mg at 3.51 Å", "Mg": "4 Cu at 2.63 Å, 4 Zn at 3.06 Å and 4 Sr at 3.51 Å [distorted cuboctahedron]", "Cu1 and Cu2": "4 Zn at 2.47 Å, 4 Cu at 3.06 Å and 4 Sr at 3.25 Å", "Cu3": "3 Zn (1 at 2.51 and 2 at 2.63 Å), 2 Mg at 2.63 Å and 4 Sr at 3.31 Å", "Zn1": "4 Cu at 2.63 Å, 4 Mg at 3.06 Å and 4 Sr at 3.51 Å [distorted cuboctahedron]", "Zn2": "5 Cu (4 at 2.47 and 1 at 2.51 Å) and 4 Sr at 3.31 Å"}, "shortest_distances_of_other_pairs_Å": {"Zn–Zn": 3.87}, "lowest_mixture_of_other_formulas": [{"formula": "SrCu2Zn", "space_group": "R-3m", "share_of_atoms": 0.5, "formation_energy_eV_per_atom": -0.161, "structure_is_from": "OQMD"}, {"formula": "Mg2Cu3Zn", "space_group": "P6_3/mmc", "share_of_atoms": 0.3, "formation_energy_eV_per_atom": -0.173, "structure_is_from": "Alexandria"}, {"formula": "SrZn2", "space_group": "Imma", "share_of_atoms": 0.15, "formation_energy_eV_per_atom": -0.246, "structure_is_from": "the Materials Project"}, {"formula": "SrZn", "space_group": "Pnma", "share_of_atoms": 0.05, "formation_energy_eV_per_atom": -0.201, "structure_is_from": "the Materials Project"}], "energy_above_that_mixture_meV_per_atom": 77}, "notes_on_the_results": {"notes": ["No lower state came from starting with parallel spins."]}, "run_times": {"relaxation_and_ground_state": ["The learned potential PET-MAD, first guess at the structure, which DFT may not use (10 atoms): 10 s on 4 vCPUs (AMD EPYC).", "r²SCAN single point, 5 runs (10 atoms): from 13 s (192 k-points, light settings) to 35 s (192 k-points, spin-polarised, light settings) on 4 vCPUs (AMD EPYC), summing to 2.1 min.", "r²SCAN relaxation (10 atoms, 196 k-points, 6 steps): 33 s on 4 vCPUs (AMD EPYC).", "r²SCAN relaxation (10 atoms, 432 k-points, 5 steps): 18 s on 16 vCPUs (AMD EPYC).", "r²SCAN single point with band energies (10 atoms, 256 k-points, bands at 115 k-points): 18 s on 16 vCPUs (AMD EPYC).", "Together these used 21 vCPU-minutes."]}}